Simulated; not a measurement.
{"formula": "CsLaP4O12", "space_group": "P2_1", "property": "dielectric response", "method": {"name": "r²SCAN perturbation theory, at 0 K", "program": "dft", "known_error": "In our tests against measurements, in r²SCAN, electronic permittivities of main-group and closed-shell compounds were typically 4% too high (65 crystals), and static ones under 20 were 4% off (85, mostly measured at room temperature)."}, "notes": ["The indices and the reflectance, at normal incidence, hold well below the gap and above the vibrations, and the polarisability is by Clausius and Mossotti's relation. A single permittivity is a mean over directions, and the single index and the reflectance follow from the mean electronic permittivity. The principal indices are listed lowest first, and the birefringence is their spread.", "Tensors have x along a and y in the plane of a and b, and a Born tensor is that of the atom at its site's listed position, with a row for each direction of the field. An element's sites are numbered in the structure's order.", "The listed frequencies are harmonic, at Γ and transverse, with each degenerate set given once. Stability away from Γ wasn't calculated.", "The static permittivity is for a cell that keeps its shape, so it leaves out any part from a piezoelectric strain.", "The remaining notes are on the crystal's structure and ground state.", "The gap in r²SCAN is typically 20 to 30% too narrow, by our tests."], "structure": {"cell": {"a": 7.262, "b": 9.34, "c": 8.883, "beta": 99.41}, "sites": [["Cs", "2a", 0.173, 0.0025, 0.1777], ["La", "2a", 0.2968, 0.837, 0.6973], ["P", "2a", 0.1479, 0.4621, 0.5441], ["P", "2a", 0.1956, 0.41, 0.2278], ["P", "2a", 0.4158, 0.6111, 0.072], ["P", "2a", 0.4392, 0.2299, 0.6267], ["O", "2a", 0.0038, 0.8674, 0.8161], ["O", "2a", 0.0355, 0.8883, 0.4897], ["O", "2a", 0.1591, 0.5979, 0.6316], ["O", "2a", 0.2281, 0.4917, 0.3893], ["O", "2a", 0.2291, 0.5382, 0.1157], ["O", "2a", 0.2926, 0.3546, 0.6406], ["O", "2a", 0.3445, 0.2999, 0.2312], ["O", "2a", 0.3458, 0.0893, 0.5931], ["O", "2a", 0.3557, 0.6826, 0.924], ["O", "2a", 0.424, 0.783, 0.4676], ["O", "2a", 0.427, 0.0068, 0.9102], ["O", "2a", 0.4559, 0.7346, 0.1984]], "relaxed_in": "r²SCAN", "starting_structure": "a measured one from the Crystallography Open Database"}, "values": {"static_permittivity": 6.78, "electronic_permittivity": 2.43, "ionic_permittivity": 4.35, "refractive_index": 1.56, "principal_refractive_indices": [1.556, 1.557, 1.563], "birefringence": 0.006, "reflectance_below_the_gap": 0.048, "electronic_polarisability_Å3_per_formula_unit": 22.9, "static_permittivity_tensor": [[6.66, 0, 0.66], [0, 6.16, 0], [0.66, 0, 7.51]], "electronic_permittivity_tensor": [[2.44, 0, 0], [0, 2.42, 0], [0, 0, 2.42]], "born_charges_e": [{"site": "Cs", "mean": 1.32, "tensor": [[1.28, -0.06, -0.1], [-0.04, 1.3, 0.03], [-0.11, 0.03, 1.38]]}, {"site": "La", "mean": 4.34, "tensor": [[4.48, 0.19, 0.16], [0.25, 4.26, 0.02], [0.15, -0.07, 4.29]]}, {"site": "P1", "mean": 3.66, "tensor": [[3.79, -0.13, 0.29], [-0.51, 3.68, 0.17], [-0.06, 0.24, 3.49]]}, {"site": "P2", "mean": 3.4, "tensor": [[3.75, 0.26, -0.43], [0.12, 3.12, -0.3], [-0.04, 0, 3.32]]}, {"site": "P3", "mean": 3.62, "tensor": [[3.2, 0.08, 0.05], [0.16, 3.56, -0.36], [-0.11, -0.13, 4.09]]}, {"site": "P4", "mean": 3.58, "tensor": [[3.46, -0.23, -0.07], [-0.24, 3.87, -0.46], [0.11, -0.58, 3.43]]}, {"site": "O1", "mean": -1.61, "tensor": [[-2.61, 0.27, 0.04], [0.39, -1.04, -0.01], [-0.08, 0.02, -1.16]]}, {"site": "O2", "mean": -1.64, "tensor": [[-2.28, 0.53, -0.61], [0.33, -1.21, 0.32], [-0.42, 0.29, -1.42]]}, {"site": "O3", "mean": -1.69, "tensor": [[-1.22, -0.21, 0], [-0.26, -2.51, -0.7], [-0.07, -0.75, -1.34]]}, {"site": "O4", "mean": -1.66, "tensor": [[-1.28, -0.06, 0.62], [-0.04, -1.01, -0.25], [0.56, -0.4, -2.7]]}, {"site": "O5", "mean": -1.73, "tensor": [[-1.94, -0.85, 0.56], [-0.83, -1.81, 0.79], [0.54, 0.76, -1.46]]}, {"site": "O6", "mean": -1.83, "tensor": [[-2.06, 1.27, -0.39], [1.3, -2.31, 0.44], [-0.46, 0.54, -1.12]]}, {"site": "O7", "mean": -1.52, "tensor": [[-2.06, 0.25, -0.1], [0.36, -1.5, 0.04], [-0.07, -0.05, -1.0]]}, {"site": "O8", "mean": -1.54, "tensor": [[-1.18, -0.42, -0.04], [-0.47, -2.36, 0.15], [-0.06, 0.14, -1.09]]}, {"site": "O9", "mean": -1.72, "tensor": [[-0.98, 0.06, -0.09], [0.1, -1.55, 0.9], [-0.23, 1.01, -2.63]]}, {"site": "O10", "mean": -1.65, "tensor": [[-1.83, 0.35, 0.79], [0.35, -1.27, -0.45], [0.78, -0.46, -1.86]]}, {"site": "O11", "mean": -1.56, "tensor": [[-1.55, -0.59, -0.16], [-0.57, -1.65, -0.44], [-0.05, -0.33, -1.5]]}, {"site": "O12", "mean": -1.75, "tensor": [[-0.97, -0.03, -0.5], [-0.01, -1.57, -0.78], [-0.4, -0.65, -2.72]]}], "infrared_active_frequencies_cm-1": [31, 36, 41, 47, 52, 57, 62, 70, 72, 76, 77, 84, 93, 104, 111, 116, 122, 129, 134, 140, 140, 151, 152, 155, 160, 162, 165, 175, 177, 192, 198, 202, 204, 211, 219, 231, 261, 273, 277, 286, 291, 302, 305, 315, 323, 332, 351, 366, 373, 380, 381, 383, 403, 418, 439, 454, 455, 461, 475, 479, 483, 487, 493, 515, 520, 525, 539, 545, 551, 566, 572, 590, 600, 672, 688, 698, 709, 733, 746, 771, 777, 877, 911, 935, 994, 997, 1030, 1059, 1062, 1073, 1085, 1096, 1117, 1127, 1155, 1158, 1178, 1238, 1240, 1241, 1247, 1254, 1267, 1272, 1335], "permittivity_that_each_adds": [0.0, 0.82, 0.04, 0.0, 0.04, 0.22, 0.3, 0.0, 0.01, 0.01, 0.01, 0.0, 0.02, 0.0, 0.01, 0.03, 0.16, 0.01, 0.03, 0.05, 0.07, 0.1, 0.1, 0.19, 0.02, 0.23, 0.18, 0.09, 0.25, 0.12, 0.03, 0.0, 0.04, 0.05, 0.0, 0.06, 0.0, 0.0, 0.0, 0.01, 0.0, 0.0, 0.0, 0.01, 0.0, 0.01, 0.01, 0.0, 0.01, 0.01, 0.02, 0.0, 0.0, 0.01, 0.0, 0.01, 0.0, 0.11, 0.01, 0.05, 0.01, 0.0, 0.15, 0.0, 0.0, 0.01, 0.05, 0.03, 0.0, 0.0, 0.01, 0.0, 0.0, 0.01, 0.01, 0.01, 0.0, 0.0, 0.0, 0.0, 0.01, 0.04, 0.05, 0.11, 0.01, 0.01, 0.01, 0.06, 0.02, 0.01, 0.0, 0.01, 0.0, 0.0, 0.0, 0.0, 0.01, 0.01, 0.02, 0.0, 0.01, 0.03, 0.04, 0.03, 0.0], "other_optical_frequencies_cm-1": [], "highest_polar_longitudinal_frequency_cm-1": 1341}, "ground_state": {"method": "r²SCAN", "program": "dft", "energy_above_hull_meV_per_atom": 0, "magnetic_order": "none"}, "notes_on_the_results": {"notes": ["Of the 4.35 that the ions add to the mean permittivity, 0.82 comes from the vibration at 36 cm⁻¹ (kinetic energy 75% Cs and 12% O). The polar vibrations' mean frequency, weighted by what each adds and taken over inverse squares, is 70 cm⁻¹.", "The lowest optical vibration's kinetic energy is 96% Cs, and the highest one's 56% O and 44% P."]}, "run_times": {"this_property": ["r²SCAN DFPT Γ-point phonons, permittivity and Born charges with their ground state (36 atoms, 16 k-points, further k-points of its own for the field's response): 5.6 min on 16 vCPUs (Intel Xeon)."]}}